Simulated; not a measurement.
{"material": "amorphous SiO₂/largely crystalline HfO₂ with an oxide layer of 75% La and 25% Lu", "family": "dipole layers between amorphous silica and largely crystalline hafnia", "design": {"dopant": "Lu", "codopant": "La", "share": 75}, "added_cations_1e14_per_cm2": {"La": 5.44, "Lu": 1.81}, "method": "Learned potentials made this structure. NEP89 quenched the two films, and PET-MAD relaxed them, and then, with every mass set to 25 u, melted the middle of the stack at 5000 K, held it at 3200 K for 4.5 ps, cooled it to 1400 K in 9 ps and then to 100 K, and relaxed it. r²SCAN at 500 eV (PAW, Γ point, dipole correction) then relaxed it for up to 12 steps, towards 0.12 eV/Å. Atoms tagged 0 stayed where the potentials put them, and those tagged 2 moved as one body. The undoped stacks' and crystalline oxides' values were calculated beforehand in the DFT code, with the same PAW files. A threshold shift is the vacuum step of a blank, which is the same stack with a layer of HfO₂, less this stack's.", "check_against_measurements": "This method missed its check: for six elements, differences between mean shifts were 0.32 V off, where 0.25 was allowed and predicting no change gives 0.44. That supports a large change's direction, and not its size. The other quantities are unchecked. No measured shift was compared for Lu.", "limits": "There is no silicon channel, gate metal or fixed charge, and the layer was put at the interface by hand. The potentials have no explicit long-range electrostatics. PET-MAD's energies favour large dipoles more than r²SCAN's do, so it probably exaggerates differences between layers. The slab's free faces can set its gap. The melt's height is fixed by an assumed volume for each oxide, which the added thickness mostly repeats.", "note": "This is one small glass. Its step scatters from glass to glass by 0.6 to 1.2 V, depending on the layer, so only the mean of many is a prediction. A state's shares are as the DFT code divides it among the atoms, and another division would give other shares.", "zero_of_the_shifts": "The blank only adds HfO₂ to HfO₂, which should shift nothing, yet its vacuum step lies 0.26 ± 0.05 V from that of the stack with no layer, for an unknown cause. So the zero of these shifts is unsure by about that much, and those from the blank were mostly more negative than the measured ones.", "threshold_shift_of_all_cells_V": {"mean": -0.518, "standard_error": 0.065, "cells": 128, "mean_from_the_stack_with_no_layer": -0.254}, "r2SCAN": {"vacuum_step_hafnia_less_silica_eV": -0.861, "slab_gap_eV": 4.363, "highest_filled_state_shares": {"Si": 0.0, "O": 0.94, "Hf": 0.05, "La": 0.0, "Lu": 0.0}, "lowest_empty_state_shares": {"Si": 0.01, "O": 0.53, "Hf": 0.14, "La": 0.31, "Lu": 0.01}, "threshold_shift_V": 0.24, "largest_force_left_eV_per_angstrom": 0.068, "dopants": {"La": {"effective_coordination_number": 5.25, "oxygen_bond_angstrom": 2.396, "share_of_its_oxygens_on_Si": 0.46, "share_of_its_oxygens_on_Hf": 0.54}, "Lu": {"effective_coordination_number": 5.19, "oxygen_bond_angstrom": 2.194, "share_of_its_oxygens_on_Si": 0.1, "share_of_its_oxygens_on_Hf": 0.8}}, "Si_O_Si_bridges": 45, "oxygens_on_one_Si": 7, "O_O_bonds": 0}, "structure_from_the_learned_potentials": {"cell_angstrom": [10.5, 10.5, 30.0], "elements": "Si O O Si Si O O O O Si O O O Si O Si O Si O O O O Si O Si Si Si Si O O Si O O O Si Si Si Si O O O O Si O O O Si O O O O O O O O Si O O O O O O O O O Si O Si O Si O Si O O O Hf O O Hf O Hf Hf Hf O O Hf Hf O Hf O O O Hf O Hf O O O O O Hf Hf O O Hf O Hf O O O O O O Hf Hf O O Hf O O O O O Hf O Hf O O O Hf O Hf O O O Hf Hf O O Hf O O O O O La La O O O La O O La O O Lu La O O O O La Lu", "tags": "01111010111010101101110001110011001101001000010100111111110111100010000121221121212121122221121111212221221111211112212212112222221221121211212111111111111111111111", "positions_angstrom": [[6.169, 8.598, 8.704], [9.779, 1.607, 12.668], [9.687, 3.127, 10.014], [9.795, 0.215, 11.732], [7.508, 6.343, 12.027], [3.147, 6.063, 6.945], [1.557, 7.264, 11.673], [7.966, 6.501, 6.201], [5.357, 7.929, 9.96], [8.902, 8.538, 13.607], [8.658, 6.943, 13.16], [3.481, 0.656, 8.364], [5.202, 4.259, 14.354], [1.668, 5.991, 7.635], [6.33, 2.899, 12.382], [1.436, 3.488, 6.336], [2.121, 10.098, 16.902], [5.022, 0.516, 11.854], [7.749, 8.847, 8.895], [2.104, 6.24, 14.078], [5.446, 0.987, 10.357], [0.781, 10.141, 11.978], [9.06, 3.06, 6.681], [9.16, 4.525, 7.326], [2.323, 1.757, 8.552], [9.642, 4.394, 11.035], [5.417, 4.162, 12.725], [0.817, 6.95, 10.305], [2.502, 4.258, 5.323], [5.231, 5.897, 5.545], [8.773, 7.831, 9.598], [8.219, 4.917, 11.467], [0.892, 1.212, 9.074], [1.892, 6.64, 9.115], [5.096, 8.045, 11.542], [0.456, 2.715, 13.098], [6.396, 6.218, 6.689], [1.152, 9.72, 13.533], [6.425, 4.864, 7.626], [9.197, 1.808, 7.715], [6.443, 7.917, 12.445], [5.918, 7.503, 7.544], [6.14, 3.351, 7.049], [2.119, 2.193, 7.0], [5.834, 2.175, 8.118], [2.932, 2.695, 9.788], [3.899, 4.96, 5.972], [4.431, 9.499, 11.753], [10.445, 3.09, 5.741], [4.702, 3.563, 6.3], [2.5, 8.821, 13.576], [3.758, 1.443, 12.167], [0.066, 5.544, 10.429], [10.298, 4.106, 12.512], [4.03, 7.104, 12.38], [3.128, 2.73, 11.428], [3.976, 4.03, 11.901], [9.274, 0.592, 10.248], [7.493, 2.953, 6.166], [6.004, 0.351, 13.126], [7.873, 7.171, 10.697], [10.266, 8.216, 10.148], [1.665, 2.621, 12.075], [9.209, 6.753, 8.533], [0.376, 6.528, 6.714], [5.028, 0.92, 8.783], [8.71, 9.73, 12.463], [9.854, 1.72, 9.197], [5.696, 10.062, 8.283], [9.309, 6.097, 7.084], [1.32, 4.409, 7.696], [2.518, 7.301, 12.944], [7.283, 10.113, 22.86], [5.445, 0.949, 20.856], [2.03, 2.378, 24.625], [5.534, 3.749, 23.15], [6.969, 3.055, 18.901], [8.977, 8.893, 20.997], [3.785, 6.333, 24.253], [1.923, 1.149, 20.202], [2.033, 3.748, 23.152], [3.963, 9.744, 17.376], [9.032, 8.999, 23.152], [3.64, 3.339, 19.035], [5.536, 5.187, 24.676], [9.03, 10.088, 18.953], [0.239, 7.749, 20.564], [7.282, 7.587, 22.668], [0.285, 6.334, 24.253], [0.28, 7.586, 22.668], [9.033, 7.629, 24.626], [5.574, 8.348, 20.924], [3.732, 7.647, 20.524], [5.535, 10.438, 24.675], [2.097, 4.681, 19.129], [10.488, 8.62, 13.962], [9.235, 6.394, 20.318], [8.947, 3.474, 21.009], [2.03, 7.628, 24.628], [0.151, 8.854, 18.89], [2.032, 8.998, 23.154], [7.285, 6.334, 24.252], [3.778, 7.586, 22.669], [5.73, 10.289, 16.404], [0.283, 1.085, 24.25], [0.283, 10.112, 22.862], [3.759, 1.927, 20.502], [2.139, 5.309, 17.192], [5.538, 3.485, 21.016], [1.407, 6.524, 19.51], [0.279, 2.336, 22.666], [8.25, 4.192, 14.458], [0.321, 3.564, 18.909], [7.178, 1.898, 20.608], [7.438, 7.551, 20.45], [9.033, 10.437, 24.676], [3.777, 2.336, 22.667], [6.196, 1.402, 17.566], [0.285, 4.863, 22.863], [2.034, 10.436, 24.676], [2.051, 8.632, 21.099], [5.53, 2.379, 24.621], [3.602, 8.443, 18.748], [5.376, 4.519, 19.239], [2.036, 5.186, 24.677], [3.784, 1.085, 24.251], [9.03, 2.379, 24.622], [3.784, 4.862, 22.862], [5.531, 7.629, 24.624], [9.034, 3.75, 23.15], [6.385, 6.585, 15.582], [7.284, 1.086, 24.249], [3.782, 10.112, 22.862], [7.181, 0.475, 18.971], [6.866, 2.473, 16.032], [5.533, 9.0, 23.152], [6.886, 4.562, 15.855], [7.279, 2.338, 22.665], [9.586, 0.521, 17.319], [0.344, 2.31, 20.576], [9.034, 5.188, 24.676], [7.809, 8.382, 18.606], [7.284, 4.865, 22.86], [6.826, 5.837, 19.627], [8.278, 5.255, 17.138], [7.585, 1.912, 13.865], [1.408, 7.753, 17.271], [5.295, 4.58, 17.234], [6.1, 5.569, 12.318], [1.14, 0.51, 14.444], [5.584, 8.828, 14.504], [4.377, 1.033, 18.308], [3.892, 5.78, 19.862], [10.219, 5.395, 14.667], [7.977, 8.851, 14.889], [0.596, 3.08, 14.657], [8.032, 7.436, 16.699], [0.903, 1.444, 16.536], [9.238, 1.04, 20.35], [10.039, 7.09, 16.228], [3.911, 8.114, 16.047], [1.955, 3.665, 21.04], [3.884, 5.733, 15.694], [8.763, 4.656, 19.209]]}, "structure_after_r2SCAN": {"cell_angstrom": [10.5, 10.5, 30.0], "elements": "Si O O Si Si O O O O Si O O O Si O Si O Si O O O O Si O Si Si Si Si O O Si O O O Si Si Si Si O O O O Si O O O Si O O O O O O O O Si O O O O O O O O O Si O Si O Si O Si O O O Hf O O Hf O Hf Hf Hf O O Hf Hf O Hf O O O Hf O Hf O O O O O Hf Hf O O Hf O Hf O O O O O O Hf Hf O O Hf O O O O O Hf O Hf O O O Hf O Hf O O O Hf Hf O O Hf O O O O O La La O O O La O O La O O Lu La O O O O La Lu", "tags": "01111010111010101101110001110011001101001000010100111111110111100010000121221121212121122221121111212221221111211112212212112222221221121211212111111111111111111111", "positions_angstrom": [[6.169, 8.598, 8.704], [9.637, 1.596, 12.647], [9.664, 3.13, 10.002], [9.686, 0.198, 11.722], [7.418, 6.34, 11.991], [3.147, 6.063, 6.945], [1.51, 7.289, 11.647], [7.966, 6.501, 6.201], [5.332, 7.944, 9.958], [8.748, 8.524, 13.591], [8.547, 6.915, 13.162], [3.481, 0.656, 8.364], [5.016, 4.433, 14.311], [1.668, 5.991, 7.635], [6.136, 2.944, 12.424], [1.436, 3.488, 6.336], [1.842, 10.092, 16.938], [4.955, 0.535, 11.846], [7.749, 8.847, 8.895], [1.972, 6.252, 14.048], [5.425, 0.993, 10.36], [0.671, 10.14, 11.991], [9.06, 3.06, 6.681], [9.16, 4.525, 7.326], [2.323, 1.757, 8.552], [9.583, 4.405, 11.015], [5.244, 4.24, 12.695], [0.79, 6.95, 10.283], [2.502, 4.258, 5.323], [5.231, 5.897, 5.545], [8.766, 7.832, 9.596], [8.144, 4.912, 11.423], [0.892, 1.212, 9.074], [1.892, 6.64, 9.115], [5.038, 8.046, 11.538], [0.321, 2.691, 13.086], [6.396, 6.218, 6.689], [1.005, 9.711, 13.549], [6.425, 4.864, 7.626], [9.197, 1.808, 7.715], [6.378, 7.902, 12.442], [5.918, 7.503, 7.544], [6.14, 3.351, 7.049], [2.119, 2.193, 7.0], [5.834, 2.175, 8.118], [2.879, 2.715, 9.786], [3.899, 4.96, 5.972], [4.382, 9.508, 11.751], [10.445, 3.09, 5.741], [4.702, 3.563, 6.3], [2.376, 8.841, 13.576], [3.673, 1.446, 12.132], [0.036, 5.546, 10.434], [10.197, 4.094, 12.506], [3.957, 7.147, 12.418], [3.006, 2.733, 11.432], [3.791, 4.066, 11.912], [9.238, 0.586, 10.219], [7.493, 2.953, 6.166], [5.918, 0.382, 13.132], [7.862, 7.183, 10.694], [10.26, 8.231, 10.112], [1.545, 2.562, 12.081], [9.209, 6.753, 8.533], [0.376, 6.528, 6.714], [5.028, 0.92, 8.783], [8.598, 9.691, 12.411], [9.854, 1.72, 9.197], [5.696, 10.062, 8.283], [9.309, 6.097, 7.084], [1.32, 4.409, 7.696], [2.426, 7.324, 12.94], [6.82, 10.082, 22.853], [5.02, 0.929, 20.826], [1.566, 2.346, 24.619], [5.07, 3.718, 23.143], [6.579, 3.072, 18.914], [8.524, 8.894, 20.985], [3.322, 6.302, 24.246], [1.504, 1.166, 20.198], [1.57, 3.716, 23.146], [3.694, 9.755, 17.384], [8.569, 8.968, 23.146], [3.199, 3.347, 19.01], [5.073, 5.156, 24.67], [8.614, 10.106, 18.948], [-0.218, 7.731, 20.558], [6.819, 7.556, 22.662], [-0.178, 6.303, 24.246], [-0.183, 7.555, 22.662], [8.57, 7.598, 24.619], [5.113, 8.333, 20.935], [3.271, 7.631, 20.521], [5.072, 10.406, 24.669], [1.667, 4.687, 19.098], [10.34, 8.607, 13.96], [8.776, 6.393, 20.336], [8.499, 3.448, 21.012], [1.567, 7.596, 24.621], [-0.317, 8.802, 18.866], [1.569, 8.967, 23.147], [6.822, 6.303, 24.245], [3.315, 7.555, 22.663], [5.447, 10.345, 16.374], [-0.18, 1.054, 24.244], [-0.18, 10.081, 22.856], [3.353, 1.937, 20.492], [1.78, 5.334, 17.168], [5.069, 3.458, 20.994], [1.0, 6.527, 19.527], [-0.184, 2.305, 22.66], [8.063, 4.266, 14.5], [-0.11, 3.564, 18.888], [6.763, 1.879, 20.599], [6.976, 7.564, 20.43], [8.57, 10.406, 24.669], [3.314, 2.305, 22.66], [5.847, 1.488, 17.511], [-0.178, 4.832, 22.856], [1.571, 10.405, 24.67], [1.592, 8.623, 21.091], [5.067, 2.348, 24.615], [3.246, 8.478, 18.765], [4.952, 4.506, 19.224], [1.573, 5.155, 24.671], [3.32, 1.054, 24.244], [8.567, 2.348, 24.615], [3.32, 4.831, 22.856], [5.068, 7.597, 24.618], [8.57, 3.719, 23.144], [6.115, 6.651, 15.608], [6.821, 1.054, 24.242], [3.319, 10.081, 22.856], [6.784, 0.512, 18.923], [6.619, 2.527, 15.987], [5.07, 8.969, 23.145], [6.631, 4.612, 15.836], [6.816, 2.307, 22.659], [9.276, 0.548, 17.353], [-0.079, 2.316, 20.569], [8.571, 5.156, 24.669], [7.37, 8.404, 18.593], [6.821, 4.834, 22.854], [6.373, 5.836, 19.642], [7.944, 5.317, 17.186], [7.453, 1.984, 13.867], [1.085, 7.804, 17.318], [4.997, 4.51, 17.205], [5.978, 5.574, 12.145], [0.967, 0.491, 14.473], [5.38, 8.864, 14.495], [4.032, 1.105, 18.231], [3.469, 5.784, 19.804], [10.083, 5.403, 14.682], [7.799, 8.854, 14.854], [0.4, 3.046, 14.656], [7.779, 7.46, 16.705], [0.644, 1.45, 16.568], [8.826, 1.027, 20.361], [9.776, 7.088, 16.202], [3.68, 8.156, 16.059], [1.494, 3.686, 21.03], [3.64, 5.804, 15.76], [8.322, 4.655, 19.226]]}, "run_times": ["melt and quench of 2 cells with the learned potential PET-MAD, 64 runs (164 atoms): 2,238 to 6,788 s each on 4 vCPUs (AMD EPYC, Intel Xeon).", "r²SCAN relaxation, 128 runs (164 atoms): 142 to 1,430 s each on 16 vCPUs (AMD EPYC, Intel Xeon).", "HSE06 single point, 4 runs (164 atoms): 454 to 847 s each on 16 vCPUs (AMD EPYC, Intel Xeon)."]}